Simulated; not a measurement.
{"formula": "Ta2VCo9", "space_group": "P4/mmm", "property": "Bader charges", "method": {"name": "r²SCAN, with Bader's analysis of the density", "program": "our DFT code", "known_error": "In our tests on over 100 crystals, our DFT code's and VASP's mean charges of an element differed by 0.01 e in the median, and by about 0.3 e at most, in perchlorates, where our DFT code's match a calculation with all the electrons."}, "notes": ["Sites are numbered by element in the order of the structure's list, and are given only where an element's atoms differ by 0.05 e or more.", "A Bader charge is not an oxidation state: in a salt it's usually smaller, and in an alloy it also counts how the atoms share the space.", "Our own script averages the atoms' charges, and gives any maximum of the density on a bond between two like atoms of a non-metal or metalloid to those atoms.", "Electrons between the atoms, as in an electride, count as an atom's unless the density has a maximum there.", "The values leave out spin–orbit coupling.", "The remaining notes are on the crystal's structure and ground state.", "r²SCAN puts the magnetic metals Cr, Fe and Co too low in energy beside many of their compounds, so one that has been made can seem unstable, most of all where that element is among its competing phases.", "r²SCAN can give a metal moments that are too large, or that the real one lacks, and can choose the wrong order."], "values": {"mean_charges_e": {"Ta": 1.27, "V": 1.09, "Co": -0.4}, "charges_of_unlike_sites_e": {"Co1": -0.31, "Co2": -0.43, "Co3": -0.44, "Co4": -0.4}, "mean_basin_volumes_Å3": {"Ta": 12.3, "V": 9.0, "Co": 11.6}}, "structure": {"cell": {"a": 3.595, "c": 10.704}, "sites": [["Ta", "2g", 0, 0, 0.3318], ["V", "1a", 0, 0, 0], ["Co", "1c", 0.5, 0.5, 0], ["Co", "2e", 0, 0.5, 0.5], ["Co", "2h", 0.5, 0.5, 0.3286], ["Co", "4i", 0, 0.5, 0.1569]], "relaxed_in": "r²SCAN", "starting_structure": "a calculated one from the Alexandria database"}, "ground_state": {"method": "r²SCAN", "program": "our DFT code", "energy_above_hull_meV_per_atom": 33, "magnetic_order": "ferrimagnetic"}, "run_times": {"this_property": ["Our DFT code, r²SCAN single point with Bader charges (12 atoms, 600 k-points, spin-polarised): 47 s on 16 vCPUs (AMD EPYC)."]}}